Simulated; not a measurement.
{"formula": "Ca2ZnBi2", "space_group": "Cmc2_1", "property": "electric field gradients and quadrupole couplings", "method": {"name": "r²SCAN+rVV10", "program": "dft", "known_error": "In our tests on 74 crystals, 83 quadrupole couplings of various elements lay typically 10% from the measured ones, and within 25% four times in five, though small ones can be far off."}, "notes": ["The gradients are for atoms at rest. Vzz is the tensor's principal value of largest size. A coupling is the size of eQVzz/h, for the isotope's tabulated quadrupole moment Q (Stone, IAEA, INDC(NDS)-0833, 2021, and for Bi arXiv:2503.19488). A site's number counts its element's sites in the structure's order. The gradients are calculated with harder PAW data than usual, which can change the gradients at elements other than Bi by about a tenth.", "Spin–orbit coupling is left out, which can move the gradients at and beside Bi. In our tests it moved some heavy elements' by next to nothing, and Bi's in Bi₂Se₃ by over half.", "The remaining notes are on the crystal's structure and ground state.", "Without spin–orbit coupling, the gap in r²SCAN+rVV10 of a compound of Pb, Bi or Po can be far wider than the real one, as it is in PbTe and Bi₂Te₃.", "With spin–orbit coupling a gap in r²SCAN+rVV10 is usually too narrow, so it needn't be nearer the real one than the gap without."], "caution": "Some of these results are doubtful; see the notes after them.", "values": {"sites": {"Ca1": {"Vzz_1e21_V_per_m2": 0.83, "asymmetry": 0.1, "isotope": "43Ca", "quadrupole_coupling_size_MHz": 0.82, "highest_NQR_line_MHz": 0.175}, "Ca2": {"Vzz_1e21_V_per_m2": 1.46, "asymmetry": 0.11, "isotope": "43Ca", "quadrupole_coupling_size_MHz": 1.44, "highest_NQR_line_MHz": 0.308}, "Zn": {"Vzz_1e21_V_per_m2": 1.82, "asymmetry": 0.56, "isotope": "67Zn", "quadrupole_coupling_size_MHz": 5.36, "highest_NQR_line_MHz": 1.53}, "Bi1": {"Vzz_1e21_V_per_m2": -34.2, "asymmetry": 0.33, "Vzz_axis": "at 84° to its shortest bond (to Zn)", "isotope": "209Bi", "quadrupole_coupling_size_MHz": 349, "highest_NQR_line_MHz": 57.6}, "Bi2": {"Vzz_1e21_V_per_m2": -34.3, "asymmetry": 0.92, "Vzz_axis": "along a", "isotope": "209Bi", "quadrupole_coupling_size_MHz": 350, "highest_NQR_line_MHz": 54.2}}}, "structure": {"cell": {"a": 4.629, "b": 17.256, "c": 7.296}, "sites": [["Ca", "4a", 0, 0.0162, 0], ["Ca", "4a", 0, 0.2028, 0.3004], ["Zn", "4a", 0, 0.4094, 0.1629], ["Bi", "4a", 0, 0.1697, 0.7613], ["Bi", "4a", 0, 0.429, 0.7758]], "relaxed_in": "r²SCAN+rVV10", "starting_structure": "a calculated one, made by putting other elements into a structure from the Materials Project or the Crystallography Open Database and relaxing it with the learned potential PET-OMat"}, "ground_state": {"method": "r²SCAN+rVV10", "program": "dft", "energy_above_hull_meV_per_atom": 8, "magnetic_order": "none"}, "notes_on_the_results": {"notes": ["By Löwdin's projections, Bi1's p orbital along the axis of Vzz holds 1.51 electrons, and the two across it 1.41 each on average; Bi2's p orbital along the axis of Vzz holds 1.46 electrons, and the two across it 1.39 each on average. These counts move charge from anions to cations, so they compare only between sites with like neighbours, and to about 0.03 electron. In our tests an imbalance of under 0.2 electron followed the gradient poorly.", "Where the asymmetry is near 1, Vzz's sign and axis say little."]}, "run_times": {"this_property": ["r²SCAN+rVV10 single point with electric field gradients (10 atoms, 160 k-points, 800 eV cutoff): 87 s on 4 vCPUs (AMD EPYC).", "r²SCAN+rVV10 single point (10 atoms, 160 k-points): 41 s on 4 vCPUs (AMD EPYC).", "Together these used 8.5 vCPU-minutes."]}}